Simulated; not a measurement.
{"material": "amorphous SiO₂/largely crystalline HfO₂ with an oxide layer of 75% Th and 25% Ba", "family": "dipole layers between amorphous silica and largely crystalline hafnia", "design": {"dopant": "Th", "codopant": "Ba", "share": 25}, "added_cations_1e14_per_cm2": {"Ba": 1.81, "Th": 5.44}, "method": "Learned potentials made this structure. NEP89 quenched the two films, and PET-MAD relaxed them, and then, with every mass set to 25 u, melted the middle of the stack at 5000 K, held it at 3200 K for 4.5 ps, cooled it to 1400 K in 9 ps and then to 100 K, and relaxed it. r²SCAN at 500 eV (PAW, Γ point, dipole correction) then relaxed it for up to 12 steps, towards 0.12 eV/Å. Atoms tagged 0 stayed where the potentials put them, and those tagged 2 moved as one body. The undoped stacks' and crystalline oxides' values were calculated beforehand in the DFT code, with the same PAW files. A threshold shift is the vacuum step of a blank, which is the same stack with a layer of HfO₂, less this stack's.", "check_against_measurements": "This method missed its check: for six elements, differences between mean shifts were 0.32 V off, where 0.25 was allowed and predicting no change gives 0.44. That supports a large change's direction, and not its size. The other quantities are unchecked. No measured shift was compared for Ba. No measured shift was compared for Th.", "limits": "There is no silicon channel, gate metal or fixed charge, and the layer was put at the interface by hand. The potentials have no explicit long-range electrostatics. PET-MAD's energies favour large dipoles more than r²SCAN's do, so it probably exaggerates differences between layers. The slab's free faces can set its gap. The melt's height is fixed by an assumed volume for each oxide, which the added thickness mostly repeats.", "note": "This is one small glass. Its step scatters from glass to glass by 0.6 to 1.2 V, depending on the layer, so only the mean of many is a prediction. A state's shares are as the DFT code divides it among the atoms, and another division would give other shares.", "zero_of_the_shifts": "The blank only adds HfO₂ to HfO₂, which should shift nothing, yet its vacuum step lies 0.26 ± 0.05 V from that of the stack with no layer, for an unknown cause. So the zero of these shifts is unsure by about that much, and those from the blank were mostly more negative than the measured ones.", "threshold_shift_of_all_cells_V": {"mean": -0.793, "standard_error": 0.072, "cells": 128, "mean_from_the_stack_with_no_layer": -0.529}, "r2SCAN": {"vacuum_step_hafnia_less_silica_eV": -1.53, "slab_gap_eV": 3.823, "highest_filled_state_shares": {"Si": 0.03, "O": 0.95, "Hf": 0.0, "Ba": 0.0, "Th": 0.02}, "lowest_empty_state_shares": {"Si": 0.0, "O": 0.39, "Hf": 0.61, "Ba": 0.0, "Th": 0.0}, "threshold_shift_V": -0.163, "largest_force_left_eV_per_angstrom": 0.196, "dopants": {"Ba": {"effective_coordination_number": 5.34, "oxygen_bond_angstrom": 2.763, "share_of_its_oxygens_on_Si": 0.82, "share_of_its_oxygens_on_Hf": 0.18}, "Th": {"effective_coordination_number": 5.56, "oxygen_bond_angstrom": 2.324, "share_of_its_oxygens_on_Si": 0.57, "share_of_its_oxygens_on_Hf": 0.39}}, "Si_O_Si_bridges": 40, "oxygens_on_one_Si": 16, "O_O_bonds": 0}, "structure_from_the_learned_potentials": {"cell_angstrom": [10.5, 10.5, 30.0], "elements": "Si O O O O O Si O O O O O Si Si O Si O O O Si O O O Si O Si Si Si O O Si Si O Si Si Si O O O Si Si O Si O O Si O O O O O Si O Si O O O O Si O Si O Si O O O O O O O O O O O O O O O Hf Hf O O O O O Hf Hf Hf Hf O O O O O O O Hf O Hf Hf O Hf O Hf Hf O O O O O Hf O O O O O O Hf O O O Hf O O Hf Hf O Hf O O Hf O Hf Hf O Hf O O O O O O Hf Hf Ba O Th Th O O O O O Th Ba Th Th O O O O O O Th O O", "tags": "1101111100111111100001001000011101100010000010000010101010100010111001111112221212212121112122112122222122211121121221121211111222122122111222111111111111111111111111", "positions_angstrom": [[0.367, 1.888, 11.882], [2.3, 8.47, 12.519], [5.498, 1.942, 7.956], [4.867, 7.862, 12.534], [6.726, 0.296, 14.194], [3.549, 7.352, 10.352], [2.345, 6.561, 9.623], [3.496, 10.343, 14.949], [8.62, 5.064, 6.856], [3.021, 6.167, 8.162], [3.955, 1.415, 12.761], [6.784, 2.497, 12.702], [3.673, 8.379, 11.628], [6.951, 0.852, 12.681], [5.921, 4.426, 14.566], [8.994, 6.034, 12.924], [7.904, 4.798, 12.863], [2.45, 4.68, 5.953], [6.457, 4.384, 8.185], [3.416, 8.642, 6.417], [3.221, 0.674, 7.596], [8.251, 0.079, 12.103], [1.993, 8.897, 7.213], [6.089, 3.212, 7.134], [10.358, 5.516, 12.217], [8.752, 9.887, 7.478], [2.376, 6.126, 6.647], [6.188, 8.374, 7.968], [5.011, 3.895, 6.13], [3.922, 1.717, 10.09], [0.959, 9.449, 12.562], [4.34, 0.754, 11.344], [9.232, 0.253, 6.179], [9.586, 2.568, 14.639], [1.332, 4.833, 12.08], [0.744, 7.982, 7.74], [3.233, 3.182, 7.949], [9.786, 8.64, 7.651], [1.058, 7.508, 9.264], [7.53, 5.58, 7.972], [8.826, 3.444, 6.757], [0.48, 1.343, 7.796], [0.002, 1.269, 6.236], [3.533, 9.895, 5.387], [1.956, 5.383, 10.647], [3.462, 3.5, 6.349], [7.404, 2.807, 6.286], [4.726, 8.61, 7.35], [8.807, 0.345, 8.797], [3.287, 2.171, 5.442], [8.023, 3.002, 14.897], [3.953, 1.818, 8.498], [1.201, 0.508, 12.061], [2.821, 0.724, 5.99], [0.583, 9.444, 14.115], [9.991, 2.781, 5.83], [5.92, 0.466, 11.462], [9.069, 2.975, 8.299], [7.1, 3.704, 13.749], [6.768, 6.92, 7.55], [9.789, 1.638, 8.856], [0.836, 6.633, 6.809], [3.519, 1.318, 14.328], [7.237, 9.408, 7.304], [3.694, 9.846, 10.945], [10.172, 1.796, 10.396], [4.285, 2.429, 15.295], [3.229, 7.18, 5.736], [1.272, 0.677, 5.476], [9.273, 6.54, 14.422], [10.402, 8.835, 11.514], [6.389, 8.491, 9.575], [9.04, 5.437, 20.921], [8.928, 8.892, 20.923], [8.935, 1.831, 20.979], [10.08, 5.397, 24.564], [2.023, 5.402, 24.603], [7.591, 3.654, 22.795], [2.339, 1.85, 18.907], [0.875, 0.147, 24.184], [7.958, 5.468, 17.131], [10.118, 3.646, 22.607], [2.024, 8.896, 24.603], [2.222, 5.074, 13.41], [4.825, 5.408, 24.545], [10.24, 0.158, 20.405], [3.456, 8.901, 23.069], [0.119, 3.771, 20.51], [2.282, 5.654, 18.512], [3.629, 8.901, 20.938], [4.826, 1.908, 24.547], [9.579, 9.06, 16.495], [10.117, 7.148, 22.607], [4.866, 7.153, 22.587], [3.622, 1.914, 20.954], [6.173, 1.679, 20.4], [8.708, 5.404, 23.091], [9.786, 2.122, 13.084], [8.708, 1.904, 23.091], [0.876, 7.149, 24.186], [7.593, 7.156, 22.796], [6.116, 0.156, 24.179], [4.825, 8.906, 24.543], [2.3, 8.948, 18.955], [0.877, 3.648, 24.186], [2.337, 0.148, 22.785], [4.865, 3.652, 22.59], [1.904, 2.066, 17.006], [8.161, 7.176, 12.112], [6.545, 3.941, 19.239], [6.118, 3.655, 24.178], [1.116, 5.588, 20.574], [6.081, 9.134, 20.324], [7.265, 5.406, 24.608], [1.677, 3.798, 19.077], [2.34, 3.652, 22.788], [10.08, 8.905, 24.563], [7.658, 8.717, 19.198], [3.759, 5.012, 16.985], [2.027, 1.898, 24.603], [0.961, 8.982, 20.613], [6.118, 7.156, 24.176], [6.981, 1.853, 17.404], [1.036, 7.284, 18.707], [4.86, 7.25, 20.454], [7.974, 5.374, 19.092], [9.202, 3.612, 19.041], [3.457, 1.901, 23.071], [7.268, 1.908, 24.613], [7.589, 0.158, 22.797], [4.904, 3.445, 20.386], [7.265, 8.907, 24.609], [3.456, 5.403, 23.071], [4.801, 0.162, 20.514], [2.337, 7.151, 22.784], [8.707, 8.907, 23.09], [4.186, 2.918, 18.618], [6.596, 6.784, 19.604], [3.631, 7.247, 18.891], [4.864, 0.154, 22.59], [10.085, 1.898, 24.56], [10.116, 0.145, 22.604], [10.417, 7.219, 20.491], [7.798, 2.077, 19.277], [6.06, 5.905, 10.946], [10.482, 3.806, 15.059], [7.798, 0.023, 16.148], [8.388, 8.872, 10.763], [1.184, 5.572, 16.821], [0.988, 0.109, 18.644], [9.046, 7.199, 18.887], [9.696, 1.271, 15.618], [1.961, 1.826, 14.401], [5.598, 3.685, 16.712], [3.942, 7.891, 14.988], [1.179, 0.01, 16.005], [9.772, 6.826, 16.501], [8.082, 5.947, 9.434], [4.117, 5.325, 20.752], [3.612, 0.119, 18.92], [8.599, 0.16, 18.963], [0.926, 1.862, 20.493], [1.266, 3.223, 11.828], [2.155, 3.898, 15.424], [6.875, 8.979, 17.407], [2.287, 8.824, 16.95]]}, "structure_after_r2SCAN": {"cell_angstrom": [10.5, 10.5, 30.0], "elements": "Si O O O O O Si O O O O O Si Si O Si O O O Si O O O Si O Si Si Si O O Si Si O Si Si Si O O O Si Si O Si O O Si O O O O O Si O Si O O O O Si O Si O Si O O O O O O O O O O O O O O O Hf Hf O O O O O Hf Hf Hf Hf O O O O O O O Hf O Hf Hf O Hf O Hf Hf O O O O O Hf O O O O O O Hf O O O Hf O O Hf Hf O Hf O O Hf O Hf Hf O Hf O O O O O O Hf Hf Ba O Th Th O O O O O Th Ba Th Th O O O O O O Th O O", "tags": "1101111100111111100001001000011101100010000010000010101010100010111001111112221212212121112122112122222122211121121221121211111222122122111222111111111111111111111111", "positions_angstrom": [[0.361, 1.761, 11.844], [2.297, 8.451, 12.577], [5.498, 1.942, 7.956], [4.817, 7.736, 12.544], [6.847, 0.062, 13.793], [3.446, 7.177, 10.452], [2.289, 6.459, 9.604], [3.462, 10.052, 14.934], [8.62, 5.064, 6.856], [3.021, 6.167, 8.162], [4.04, 1.101, 12.692], [7.008, 2.244, 12.314], [3.627, 8.285, 11.65], [7.09, 0.582, 12.268], [5.834, 4.108, 14.059], [8.999, 5.874, 12.782], [7.989, 4.587, 12.649], [2.45, 4.68, 5.953], [6.457, 4.384, 8.185], [3.416, 8.642, 6.417], [3.221, 0.674, 7.596], [8.323, -0.219, 11.62], [1.993, 8.897, 7.213], [6.089, 3.212, 7.134], [10.35, 5.415, 12.019], [8.752, 9.887, 7.478], [2.376, 6.126, 6.647], [6.188, 8.374, 7.968], [5.011, 3.895, 6.13], [3.873, 1.65, 10.08], [0.891, 9.324, 12.444], [4.362, 0.571, 11.21], [9.232, 0.253, 6.179], [9.512, 2.384, 14.556], [1.319, 4.733, 11.953], [0.744, 7.982, 7.74], [3.233, 3.182, 7.949], [9.786, 8.64, 7.651], [1.027, 7.446, 9.245], [7.53, 5.58, 7.972], [8.826, 3.444, 6.757], [0.48, 1.343, 7.796], [0.002, 1.269, 6.236], [3.533, 9.895, 5.387], [1.882, 5.163, 10.464], [3.462, 3.5, 6.349], [7.404, 2.807, 6.286], [4.726, 8.61, 7.35], [8.807, 0.345, 8.797], [3.287, 2.171, 5.442], [7.929, 2.828, 14.692], [3.953, 1.818, 8.498], [1.148, 0.35, 11.869], [2.821, 0.724, 5.99], [0.336, 9.386, 13.938], [9.991, 2.781, 5.83], [5.93, 0.322, 11.152], [9.069, 2.975, 8.299], [7.131, 3.439, 13.388], [6.768, 6.92, 7.55], [9.789, 1.638, 8.856], [0.836, 6.633, 6.809], [3.536, 0.98, 14.221], [7.237, 9.408, 7.304], [3.674, 9.678, 10.828], [10.202, 1.873, 10.362], [4.283, 2.129, 15.136], [3.229, 7.18, 5.736], [1.272, 0.677, 5.476], [9.338, 6.358, 14.266], [10.489, 8.534, 11.388], [6.357, 8.413, 9.569], [8.883, 5.159, 20.566], [8.814, 8.618, 20.583], [8.81, 1.545, 20.629], [9.936, 5.119, 24.199], [1.878, 5.124, 24.238], [7.447, 3.376, 22.43], [2.244, 1.633, 18.616], [0.73, -0.131, 23.819], [8.019, 5.24, 16.767], [9.973, 3.368, 22.242], [1.88, 8.618, 24.239], [2.248, 5.102, 13.228], [4.68, 5.13, 24.18], [10.126, -0.129, 20.046], [3.311, 8.623, 22.704], [0.021, 3.506, 20.212], [2.578, 5.288, 18.114], [3.516, 8.613, 20.564], [4.682, 1.63, 24.182], [9.512, 8.825, 16.283], [9.972, 6.87, 22.242], [4.721, 6.875, 22.222], [3.527, 1.644, 20.576], [6.06, 1.392, 19.978], [8.564, 5.126, 22.726], [9.744, 1.868, 13.026], [8.563, 1.626, 22.726], [0.731, 6.871, 23.821], [7.449, 6.878, 22.431], [5.972, -0.122, 23.814], [4.68, 8.628, 24.178], [2.182, 8.62, 18.646], [0.732, 3.37, 23.821], [2.192, -0.13, 22.421], [4.72, 3.374, 22.226], [1.774, 1.918, 16.749], [8.099, 7.009, 12.055], [6.486, 3.672, 18.847], [5.973, 3.377, 23.814], [0.932, 5.212, 20.707], [5.99, 8.872, 19.934], [7.12, 5.128, 24.243], [1.641, 3.642, 18.864], [2.195, 3.374, 22.424], [9.936, 8.626, 24.198], [7.602, 8.412, 18.84], [3.928, 4.808, 16.54], [1.882, 1.62, 24.238], [0.837, 8.679, 20.238], [5.973, 6.878, 23.811], [6.911, 1.559, 17.039], [1.187, 6.725, 18.61], [4.827, 7.02, 20.058], [7.932, 5.097, 18.698], [9.131, 3.331, 18.683], [3.312, 1.623, 22.707], [7.123, 1.63, 24.248], [7.445, -0.12, 22.432], [4.842, 3.168, 19.996], [7.12, 8.629, 24.244], [3.311, 5.125, 22.706], [4.69, -0.118, 20.135], [2.192, 6.873, 22.419], [8.563, 8.629, 22.725], [4.062, 2.758, 18.259], [6.574, 6.527, 19.242], [3.729, 7.088, 18.408], [4.72, -0.124, 22.225], [9.94, 1.62, 24.195], [9.971, -0.134, 22.239], [10.375, 6.839, 20.22], [7.732, 1.801, 18.904], [5.919, 5.844, 11.025], [10.451, 3.617, 14.891], [7.749, -0.298, 15.811], [8.561, 8.409, 10.434], [1.412, 5.332, 16.47], [0.927, -0.156, 18.329], [9.078, 6.923, 18.543], [9.604, 1.124, 15.573], [1.981, 1.508, 14.201], [5.719, 3.419, 16.301], [3.861, 7.52, 14.972], [1.082, -0.194, 15.813], [9.986, 6.631, 16.305], [8.141, 6.047, 9.397], [4.032, 5.083, 20.228], [3.496, -0.162, 18.543], [8.527, -0.118, 18.608], [0.817, 1.589, 20.164], [1.281, 3.097, 11.958], [2.16, 3.634, 15.069], [6.753, 8.716, 17.087], [1.88, 8.352, 16.656]]}, "run_times": ["melt and quench of 2 cells with the learned potential PET-MAD, 64 runs (166 atoms): 2,287 to 4,981 s each on 4 vCPUs (AMD EPYC, Intel Xeon).", "r²SCAN relaxation, 128 runs (166 atoms): 161 to 1,592 s each on 16 vCPUs (AMD EPYC, Intel Xeon).", "HSE06 single point, 4 runs (166 atoms): 442 to 631 s each on 16 vCPUs (AMD EPYC)."]}